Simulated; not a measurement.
{"material": "V(110) on MgAl₂O₄(001) (spinel structure)", "family": "metal films on oxides and halides", "design": {"metal": "V(110)", "substrate": "MgAl2O4(001)"}, "interface": "V(110) on MgAl₂O₄(001) (spinel structure)", "metal_structure": "bcc", "model": "A clean film on a clean face, at 0 K. It is strained to a common cell with at least six of its atoms to a layer, and never to a smaller one or a multiple of that, even where the two lattices match, so it usually meets the face at many different sites. The work of adhesion is the work to part them, or twice the metal's surface energy if that is less. The contact angle follows from it by the Young–Dupré equation.", "method": "r²SCAN+rVV10 with PAW at 450 eV, in the DFT code. The learned potential PET-MAD searched for the face's reconstruction and the film's placing, and DFT relaxed the lowest that it found, with the ceramic's lower half held and the film's outer layers rigid. There is no dipole correction. Each material's crystal and surface energy, and an insulator's band edges, were calculated once beforehand, and aren't among this design's timed runs.", "check_against_measurements": {"summary": "The work of adhesion was compared with published wetting, mostly read at second hand (Harding 1970, Ogino 1973, Li 1992, Gladkikh 2015, and others). Nearly all is of liquid drops, whose works were divided by 0.78, the median ratio of the liquids' measured tensions to the calculated surface energies. On 46 pairs, changes were 0.73 J/m² off, against 0.84 for predicting none, but changes of substrate alone were no better than predicting none, and Fe, Co and Ni on silica came out about 1 J/m² too low. So the least change is supported only for a change of metal. A single contact angle, fitted to all pairs, does better, at 0.60. Pairs that reacted in the laboratory were left out, though some are allowed here, such as Ti on MgO. The angle was not scored, and the height and the barrier are unchecked. Three pairs that were found later, on Y₂O₃ and BaTiO₃, were missed by 0.4 to 0.6 J/m², and leave those figures nearly as they are. Only 16 of the listed crystals were compared, so the rest are unchecked, as are films of Sb, Bi and compounds.", "properties": {"work of adhesion": {"bar": "missed, with an error in a change of 0.73 J/m² where at most 0.45 was allowed, and 73% of signs right where 80% were needed", "least_change_taken_as_resolved": "0.8 J/m²"}}, "failed": {"a work of adhesion's change between two substrates": "an error in a change of 0.68 J/m², against a bar of 0.45 and 0.60 for predicting no change"}}, "known_limit": "The work to part is the strained film's, while the metal's surface energy is the unstrained one. The contact angle, the cap on the work of adhesion and any interface energy therefore mix the two, and may be biased where the strain changes the film's area by over 5%, as it does in this cell. The size of that bias wasn't calculated.", "warnings": ["This face is polar, so half of its outermost plane was moved to the slab's other side. A real one may be compensated otherwise."], "work_of_adhesion_J_per_m2": 1.23, "work_to_part_J_per_m2": 1.23, "work_to_part_before_sides_relax_J_per_m2": 1.97, "work_to_part_by_PET_MAD_J_per_m2": 0.98, "contact_angle_degrees": 125, "metal_surface_energy_J_per_m2": 2.92, "ceramic_surface_energy_mean_of_both_faces_J_per_m2": 1.57, "first_layer_above_highest_ceramic_atom_angstrom": 1.88, "first_layer_to_nearest_ceramic_atom": {"V–Mg": {"least_angstrom": 2.76, "mean_angstrom": 3.25}, "V–O": {"least_angstrom": 2.15, "mean_angstrom": 2.41}, "V–Al": {"least_angstrom": 2.54, "mean_angstrom": 2.96}}, "in_the_top_angstrom_of_a_cell_of_the_bare_face": "8 O, 3 Mg and 4 Al", "area_angstrom2": 130.2, "film_principal_strains": [0.0564, 0.0363], "angle_as_laid_between_film_shortest_in_plane_bond_and_face_shortest_repeat_degrees": 18.4, "k_mesh": [3, 2, 1], "electron_barrier_with_HSE06_edges_eV": 2.18, "ceramic_HSE06_gap_on_its_mesh_eV": 7.25, "barrier_range_over_the_middle_atoms_eV": 0.51, "barrier_definition": "The bulk's HSE06 conduction edge, lined up on the electrostatic potential at the slab's middle atoms, less the slab's r²SCAN+rVV10 Fermi level. The range is the span of those atoms' line-ups. That span is between single sites of a thin, relaxed slab, and isn't the mean's error. In 173 test designs the innermost atoms alone moved the mean by at most about 0.25 eV.", "bulk_HSE06_and_r2SCAN_edges_seconds_on_16_CPUs": 7, "structure_relaxed_by_PET_MAD": {"cell_angstrom": [[5.706, 5.706, 0.0], [-11.412, 11.412, 0.0], [0.0, 0.0, 25.583]], "elements": ["Mg", "Mg", "O", "O", "O", "O", "O", "O", "O", "O", "Al", "Al", "Al", "Al", "Al", "Al", "Al", "Al", "O", "O", "O", "O", "O", "O", "O", "O", "Mg", "Mg", "Mg", "Mg", "O", "O", "O", "O", "O", "O", "O", "O", "Al", "Al", "Al", "Al", "Al", "Al", "Al", "Al", "O", "O", "O", "O", "O", "O", "O", "O", "Mg", "Mg", "Mg", "Mg", "O", "O", "O", "O", "O", "O", "O", "O", "Al", "Al", "Al", "Al", "Al", "Al", "Al", "Al", "O", "O", "O", "O", "O", "O", "O", "O", "Mg", "Mg", "Mg", "Mg", "O", "O", "O", "O", "O", "O", "O", "O", "Al", "Al", "Al", "Al", "Al", "Al", "Al", "Al", "O", "O", "O", "O", "O", "O", "O", "O", "Mg", "Mg", "V", "V", "V", "V", "V", "V", "V", "V", "V", "V", "V", "V", "V", "V", "V", "V", "V", "V", "V", "V", "V", "V", "V", "V", "V", "V", "V", "V", "V", "V", "V", "V", "V", "V", "V", "V", "V", "V", "V", "V", "V", "V", "V", "V", "V", "V", "V", "V", "V", "V", "V", "V", "V", "V", "V", "V", "V", "V", "V", "V", "V", "V", "V", "V", "V", "V", "V", "V", "V", "V", "V", "V", "V", "V", "V", "V"], "positions_angstrom": [[-1.418, 1.421, 5.718], [-7.124, 7.127, 5.718], [-0.004, 11.315, 5.502], [-5.71, 17.021, 5.502], [0.004, 5.427, 5.536], [-5.702, 11.133, 5.536], [-0.007, 8.838, 5.535], [-5.713, 14.544, 5.535], [0.0, 2.95, 5.5], [-5.706, 8.656, 5.5], [-7.097, 15.674, 5.802], [-1.391, 9.968, 5.802], [-1.378, 4.291, 5.783], [-7.084, 9.997, 5.783], [1.39, 4.299, 5.802], [-4.316, 10.005, 5.802], [1.378, 9.973, 5.784], [-4.329, 15.679, 5.784], [2.936, 5.534, 5.738], [-2.77, 11.24, 5.738], [-2.94, 5.535, 5.719], [-8.646, 11.241, 5.719], [2.767, 3.025, 5.738], [-2.94, 8.731, 5.738], [-2.769, 3.024, 5.719], [-8.475, 8.73, 5.719], [-0.001, 7.133, 6.464], [-5.707, 12.839, 6.464], [1.419, 1.432, 5.716], [-4.287, 7.138, 5.716], [1.6, 4.295, 7.634], [-4.106, 10.001, 7.634], [-4.114, 4.265, 7.608], [-9.82, 9.971, 7.608], [4.105, 4.264, 7.634], [-1.601, 9.97, 7.634], [-1.593, 4.294, 7.608], [-7.299, 10.0, 7.608], [-8.536, 14.266, 7.757], [-2.83, 8.56, 7.757], [2.826, 8.565, 7.715], [-2.88, 14.271, 7.715], [-2.826, 5.7, 7.714], [-8.533, 11.407, 7.714], [2.828, 5.705, 7.757], [-2.878, 11.411, 7.757], [-1.541, 7.128, 7.762], [-7.247, 12.835, 7.762], [4.064, 7.136, 7.731], [-1.642, 12.842, 7.731], [-4.065, 7.128, 7.731], [-9.771, 12.834, 7.731], [1.539, 7.137, 7.762], [-4.167, 12.843, 7.762], [-0.0, 9.986, 8.686], [-5.706, 15.692, 8.686], [-0.0, 4.28, 8.686], [-5.706, 9.986, 8.686], [-2.857, 8.364, 9.626], [-8.556, 14.034, 9.625], [2.857, 8.45, 9.603], [-2.85, 14.144, 9.588], [-2.848, 5.835, 9.598], [-8.545, 11.515, 9.583], [2.833, 5.935, 9.674], [-2.84, 11.625, 9.632], [-9.992, 12.79, 9.608], [-4.292, 7.126, 9.594], [1.414, 7.178, 9.658], [-4.285, 12.858, 9.64], [-1.427, 7.128, 9.646], [-7.108, 12.793, 9.634], [-1.413, 1.44, 9.615], [-7.115, 7.166, 9.587], [-0.032, 2.689, 9.839], [-5.729, 8.408, 9.798], [0.016, 8.425, 9.814], [-5.694, 14.084, 9.81], [-0.048, 5.867, 9.857], [-5.711, 11.552, 9.819], [0.005, 0.152, 9.804], [-5.678, 5.882, 9.798], [2.86, 5.742, 11.721], [-2.8, 11.458, 11.615], [-2.856, 4.29, 10.79], [-8.561, 9.978, 10.778], [-1.342, 7.26, 11.6], [-6.978, 12.832, 11.628], [-1.261, 1.355, 11.66], [-6.992, 7.111, 11.6], [1.376, 1.395, 11.575], [-4.395, 7.228, 11.588], [1.279, 7.164, 11.626], [-4.356, 12.772, 11.598], [-0.046, 5.783, 11.725], [-5.7, 11.413, 11.705], [-5.673, 17.037, 11.707], [0.074, 11.509, 11.701], [-0.025, 8.64, 11.686], [-5.698, 14.216, 11.7], [-0.025, 2.8, 11.747], [-5.759, 8.551, 11.707], [1.175, 4.253, 11.848], [-4.402, 10.005, 11.862], [1.234, 10.06, 11.926], [-4.506, 15.619, 11.829], [-1.298, 10.047, 11.865], [-7.087, 15.619, 11.776], [-1.352, 4.268, 12.122], [-6.935, 9.99, 11.923], [-2.903, 8.592, 11.614], [2.817, 2.878, 11.571], [-4.87, 15.323, 13.972], [-6.181, 17.772, 14.249], [-7.553, 19.889, 13.896], [1.21, 7.69, 13.851], [-0.131, 10.229, 13.931], [-1.293, 12.885, 13.898], [-2.215, 15.429, 13.873], [-3.736, 18.1, 13.714], [-4.455, 20.311, 14.126], [-6.136, 22.247, 14.098], [2.527, 10.553, 13.792], [1.402, 13.002, 13.921], [0.296, 15.638, 13.95], [-0.968, 18.442, 13.961], [-1.715, 20.886, 13.919], [-8.925, 17.178, 14.52], [4.254, 13.145, 13.864], [-2.76, 10.072, 14.027], [-4.075, 12.795, 13.846], [-5.779, 13.762, 15.928], [-6.916, 16.162, 16.025], [-8.23, 18.605, 16.065], [0.399, 6.724, 15.966], [-0.784, 9.071, 15.878], [-1.996, 11.529, 15.857], [-3.114, 14.015, 15.856], [-4.237, 16.504, 15.924], [-5.478, 18.875, 16.017], [-6.816, 21.18, 15.952], [1.895, 9.442, 15.831], [0.688, 11.786, 15.86], [-0.447, 14.258, 15.874], [-1.618, 16.729, 15.834], [-2.753, 19.14, 15.923], [-4.024, 21.451, 16.096], [3.387, 12.087, 15.88], [2.238, 14.506, 15.879], [1.035, 17.007, 15.855], [-5.094, 15.034, 17.978], [-6.295, 17.437, 17.978], [-7.496, 19.839, 17.978], [1.213, 8.127, 17.978], [0.012, 10.529, 17.978], [-1.19, 12.932, 17.978], [-2.391, 15.334, 17.978], [-3.592, 17.737, 17.978], [-4.794, 20.14, 17.978], [-5.995, 22.542, 17.978], [2.714, 10.83, 17.978], [1.513, 13.232, 17.978], [0.312, 15.635, 17.978], [-0.889, 18.037, 17.978], [-2.091, 20.44, 17.978], [-8.998, 17.136, 17.978], [4.216, 13.533, 17.978], [-2.691, 10.229, 17.978], [-3.893, 12.632, 17.978], [-5.845, 13.683, 20.082], [-7.046, 16.085, 20.082], [-8.247, 18.488, 20.082], [0.462, 6.775, 20.082], [-0.739, 9.178, 20.082], [-1.94, 11.58, 20.082], [-3.142, 13.983, 20.082], [-4.343, 16.386, 20.082], [-5.544, 18.788, 20.082], [-6.746, 21.191, 20.082], [1.964, 9.478, 20.082], [0.762, 11.881, 20.082], [-0.439, 14.283, 20.082], [-1.64, 16.686, 20.082], [-2.841, 19.088, 20.082], [-4.043, 21.491, 20.082], [3.465, 12.181, 20.082], [2.264, 14.584, 20.082], [1.063, 16.986, 20.082]]}, "structure_relaxed_by_DFT": {"cell_angstrom": [[5.706, 5.706, 0.0], [-11.412, 11.412, 0.0], [0.0, 0.0, 25.583]], "elements": ["Mg", "Mg", "O", "O", "O", "O", "O", "O", "O", "O", "Al", "Al", "Al", "Al", "Al", "Al", "Al", "Al", "O", "O", "O", "O", "O", "O", "O", "O", "Mg", "Mg", "Mg", "Mg", "O", "O", "O", "O", "O", "O", "O", "O", "Al", "Al", "Al", "Al", "Al", "Al", "Al", "Al", "O", "O", "O", "O", "O", "O", "O", "O", "Mg", "Mg", "Mg", "Mg", "O", "O", "O", "O", "O", "O", "O", "O", "Al", "Al", "Al", "Al", "Al", "Al", "Al", "Al", "O", "O", "O", "O", "O", "O", "O", "O", "Mg", "Mg", "Mg", "Mg", "O", "O", "O", "O", "O", "O", "O", "O", "Al", "Al", "Al", "Al", "Al", "Al", "Al", "Al", "O", "O", "O", "O", "O", "O", "O", "O", "Mg", "Mg", "V", "V", "V", "V", "V", "V", "V", "V", "V", "V", "V", "V", "V", "V", "V", "V", "V", "V", "V", "V", "V", "V", "V", "V", "V", "V", "V", "V", "V", "V", "V", "V", "V", "V", "V", "V", "V", "V", "V", "V", "V", "V", "V", "V", "V", "V", "V", "V", "V", "V", "V", "V", "V", "V", "V", "V", "V", "V", "V", "V", "V", "V", "V", "V", "V", "V", "V", "V", "V", "V", "V", "V", "V", "V", "V", "V"], "positions_angstrom": [[-1.418, 1.421, 5.718], [-7.124, 7.127, 5.718], [-0.004, 11.315, 5.502], [-5.71, 17.021, 5.502], [0.004, 5.427, 5.536], [-5.702, 11.133, 5.536], [-0.007, 8.838, 5.535], [-5.713, 14.544, 5.535], [0.0, 2.95, 5.5], [-5.706, 8.656, 5.5], [-7.097, 15.674, 5.802], [-1.391, 9.968, 5.802], [-1.378, 4.291, 5.783], [-7.084, 9.997, 5.783], [1.39, 4.299, 5.802], [-4.316, 10.005, 5.802], [1.378, 9.973, 5.784], [-4.329, 15.679, 5.784], [2.936, 5.534, 5.738], [-2.77, 11.24, 5.738], [-2.94, 5.535, 5.719], [-8.646, 11.241, 5.719], [2.767, 3.025, 5.738], [-2.94, 8.731, 5.738], [-2.769, 3.024, 5.719], [-8.475, 8.73, 5.719], [-0.001, 7.133, 6.464], [-5.707, 12.839, 6.464], [1.419, 1.432, 5.716], [-4.287, 7.138, 5.716], [1.6, 4.295, 7.634], [-4.106, 10.001, 7.634], [-4.114, 4.265, 7.608], [-9.82, 9.971, 7.608], [4.105, 4.264, 7.634], [-1.601, 9.97, 7.634], [-1.593, 4.294, 7.608], [-7.299, 10.0, 7.608], [-8.536, 14.266, 7.757], [-2.83, 8.56, 7.757], [2.826, 8.565, 7.715], [-2.88, 14.271, 7.715], [-2.826, 5.7, 7.714], [-8.533, 11.407, 7.714], [2.828, 5.705, 7.757], [-2.878, 11.411, 7.757], [-1.541, 7.128, 7.762], [-7.247, 12.835, 7.762], [4.064, 7.136, 7.731], [-1.642, 12.842, 7.731], [-4.065, 7.128, 7.731], [-9.771, 12.834, 7.731], [1.539, 7.137, 7.762], [-4.167, 12.843, 7.762], [0.0, 9.986, 8.686], [-5.706, 15.692, 8.686], [0.0, 4.28, 8.686], [-5.706, 9.986, 8.686], [-2.859, 8.363, 9.615], [-8.552, 14.031, 9.612], [2.849, 8.449, 9.593], [-2.849, 14.145, 9.582], [-2.855, 5.832, 9.594], [-8.543, 11.51, 9.579], [2.832, 5.928, 9.652], [-2.842, 11.624, 9.626], [-9.995, 12.79, 9.607], [-4.293, 7.125, 9.599], [1.41, 7.172, 9.666], [-4.285, 12.856, 9.642], [-1.43, 7.122, 9.656], [-7.109, 12.791, 9.638], [-1.416, 1.437, 9.617], [-7.12, 7.166, 9.596], [-0.034, 2.685, 9.798], [-5.727, 8.408, 9.786], [0.01, 8.424, 9.806], [-5.694, 14.078, 9.786], [-0.054, 5.865, 9.847], [-5.71, 11.549, 9.808], [0.003, 0.152, 9.784], [-5.684, 5.885, 9.786], [2.857, 5.719, 11.682], [-2.815, 11.456, 11.621], [-2.861, 4.283, 10.791], [-8.541, 9.972, 10.789], [-1.356, 7.259, 11.591], [-6.982, 12.838, 11.607], [-1.276, 1.363, 11.614], [-7.009, 7.123, 11.588], [1.366, 1.406, 11.541], [-4.392, 7.224, 11.579], [1.286, 7.146, 11.606], [-4.362, 12.774, 11.581], [-0.035, 5.758, 11.719], [-5.702, 11.41, 11.685], [-5.657, 17.046, 11.678], [0.057, 11.504, 11.67], [-0.022, 8.638, 11.664], [-5.677, 14.215, 11.66], [-0.03, 2.81, 11.687], [-5.754, 8.561, 11.68], [1.199, 4.237, 11.796], [-4.393, 10.002, 11.851], [1.222, 10.074, 11.914], [-4.497, 15.614, 11.791], [-1.312, 10.052, 11.854], [-7.07, 15.611, 11.763], [-1.346, 4.25, 12.077], [-6.924, 9.986, 11.926], [-2.896, 8.612, 11.594], [2.824, 2.854, 11.558], [-4.872, 15.409, 13.943], [-6.245, 17.824, 14.191], [-7.552, 19.912, 13.808], [1.191, 7.721, 13.881], [-0.159, 10.242, 13.926], [-1.246, 12.864, 13.904], [-2.237, 15.551, 13.946], [-3.788, 18.131, 13.73], [-4.461, 20.297, 14.056], [-6.189, 22.262, 14.146], [2.481, 10.487, 13.792], [1.35, 12.989, 13.896], [0.283, 15.669, 13.939], [-1.024, 18.431, 13.94], [-1.685, 20.925, 13.852], [-8.897, 17.146, 14.444], [4.28, 13.132, 13.847], [-2.803, 10.059, 14.052], [-4.148, 12.765, 13.91], [-5.771, 13.805, 15.861], [-6.914, 16.195, 15.966], [-8.234, 18.609, 15.98], [0.396, 6.72, 15.907], [-0.808, 9.064, 15.825], [-1.977, 11.544, 15.806], [-3.118, 14.048, 15.794], [-4.256, 16.556, 15.867], [-5.449, 18.898, 15.972], [-6.821, 21.155, 15.919], [1.877, 9.422, 15.789], [0.689, 11.78, 15.812], [-0.475, 14.272, 15.816], [-1.63, 16.788, 15.819], [-2.737, 19.182, 15.861], [-4.032, 21.47, 16.001], [3.372, 12.081, 15.812], [2.199, 14.495, 15.828], [1.043, 17.033, 15.817], [-5.089, 15.058, 17.848], [-6.291, 17.46, 17.848], [-7.492, 19.863, 17.848], [1.217, 8.15, 17.848], [0.016, 10.553, 17.848], [-1.185, 12.956, 17.848], [-2.386, 15.358, 17.848], [-3.588, 17.761, 17.848], [-4.789, 20.163, 17.848], [-5.99, 22.566, 17.848], [2.719, 10.853, 17.848], [1.518, 13.256, 17.848], [0.316, 15.658, 17.848], [-0.885, 18.061, 17.848], [-2.086, 20.463, 17.848], [-8.994, 17.16, 17.848], [4.22, 13.556, 17.848], [-2.687, 10.253, 17.848], [-3.888, 12.655, 17.848], [-5.84, 13.706, 19.952], [-7.041, 16.109, 19.952], [-8.243, 18.511, 19.952], [0.467, 6.799, 19.952], [-0.735, 9.201, 19.952], [-1.936, 11.604, 19.952], [-3.137, 14.006, 19.952], [-4.338, 16.409, 19.952], [-5.54, 18.812, 19.952], [-6.741, 21.214, 19.952], [1.968, 9.502, 19.952], [0.767, 11.904, 19.952], [-0.434, 14.307, 19.952], [-1.636, 16.709, 19.952], [-2.837, 19.112, 19.952], [-4.038, 21.514, 19.952], [3.47, 12.205, 19.952], [2.268, 14.607, 19.952], [1.067, 17.01, 19.952]]}, "notes_on_the_results": {"warnings": ["The ceramic's highest atom, from which the height is taken, is one O that stands 0.21 Å higher than the top of the bare face. It needn't have risen alone."]}, "run_times": ["search of a film's placings with PET-MAD (188 atoms): 181 s on 16 vCPUs (AMD EPYC).", "r²SCAN+rVV10 relaxation of a slab, 5 runs (76 to 188 atoms): 89 to 565 s each on 16 vCPUs (AMD EPYC, Intel Xeon).", "r²SCAN+rVV10 levels of a slab (188 atoms): 103 s on 16 vCPUs (AMD EPYC)."]}